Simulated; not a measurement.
{"formula": "Ni8Sn2Sb", "space_group": "Immm", "property": "relaxed structure and formation energy", "method": {"name": "r²SCAN", "program": "dft", "known_error": "On alloys and other crystals with few anions or none in our tests, it missed measured formation enthalpies by 0.05 eV per atom and volumes by 1.5% on average. Its competing phases and elements may have used any of our builds. Put on one zero, their energies agreed within 0.13 meV per atom in nine of ten, but about one magnetic run in fifty ended in another state."}, "notes": ["A learned potential took the relaxation's first steps, and DFT finished it. No distortion of lower symmetry was looked for, except any that an order of spins or orbitals brings, so the crystal may be unstable against one.", "The values with spin–orbit coupling rest on a further run, with no atom moved. All the others leave it out.", "The hull is built from a list of measured and predicted phases of these elements, in the same method. Most of those were relaxed by a learned potential and then loosely by DFT, which in a few left the potential's cell as it was.", "In our tests the cohesive energies of 22 transition metals missed by 0.4 eV per atom on average, and a compound carries its elements' errors in proportion.", "The states at the Fermi level are averaged over about 0.1 eV.", "A label such as Ni1 counts that element's sites, in the structure's order.", "The formation energy is relative to ferromagnetic fcc Ni, grey Sn and rhombohedral Sb.", "Our list of phases has no other structure of this formula, so none was compared.", "r²SCAN puts grey tin, the reference for Sn, about 0.1 eV per atom too far below white tin, the metal (against the real difference in Mehl et al., arXiv:2010.07168). So a metal's formation energy can be about 0.1 eV too high for each Sn atom, as our fit to measured intermetallics also finds, with a wide scatter. That changes its energy above the hull only where elemental Sn is a competing phase."], "structure": {"cell": {"a": 3.678, "b": 7.3, "c": 10.965}, "sites": [["Ni", "4g", 0, 0.2368, 0], ["Ni", "4i", 0, 0, 0.1756], ["Ni", "8l", 0, 0.2553, 0.3304], ["Sn", "4j", 0.5, 0, 0.3495], ["Sb", "2b", 0, 0.5, 0.5]], "relaxed_in": "r²SCAN", "before_relaxation": {"source": "a calculated one from the Alexandria database", "space_group": "Immm", "cell": {"a": 3.718, "b": 7.391, "c": 11.08}, "sites": [["Ni", "4g", 0, 0.237, 0], ["Ni", "4i", 0, 0, 0.1756], ["Ni", "8l", 0, 0.2551, 0.3308], ["Sn", "4j", 0.5, 0, 0.3494], ["Sb", "2b", 0, 0.5, 0.5]]}}, "values": {"formation_energy_eV_per_atom": -0.089, "energy_above_hull_meV_per_atom": 55, "cohesive_energy_eV_per_atom": 4.3, "band_gap_eV": 0.0, "states_at_fermi_level_per_eV_per_atom": 0.61, "unenhanced_sommerfeld_coefficient_mJ_per_K2_per_mol_of_atoms": 1.45, "density_g_per_cm3": 9.35, "volume_Å3_per_atom": 13.38, "magnetic_order": "none", "formation_energy_with_spin_orbit_eV_per_atom": -0.087, "band_gap_with_spin_orbit_eV": 0.0, "states_at_fermi_level_with_spin_orbit_per_eV_per_atom": 0.62, "dimensions_of_bonding": 3, "is_polar": false, "nearest_neighbours_Å": {"Ni–Ni": 2.52, "Ni–Sb": 2.52, "Ni–Sn": 2.53}, "neighbours": {"Ni1": "2 Sb at 2.52 Å, 2 Sn at 2.53 Å and 6 Ni (2 at 2.59 and 4 at 2.62 Å)", "Ni2": "8 Ni (2 at 2.52, 4 at 2.56 and 2 at 2.59 Å), 2 Sn at 2.65 Å and 2 Sb at 2.66 Å [cuboctahedron]", "Ni3": "7 Ni at 2.52 to 2.62 Å, 1 Sb at 2.58 Å and 3 Sn (2 at 2.63 and 1 at 2.66 Å)", "Sn": "10 Ni at 2.53 to 2.66 Å", "Sb": "12 Ni (4 at 2.52, 4 at 2.58 and 4 at 2.66 Å) [cuboctahedron]"}, "shortest_distances_of_other_pairs_Å": {"Sn–Sn": 3.3, "Sb–Sb": 3.68, "Sn–Sb": 3.83}, "lowest_mixture_of_other_formulas": [{"formula": "Ni3Sn2", "space_group": "Pnma", "share_of_atoms": 0.455, "formation_energy_eV_per_atom": -0.215, "structure_is_from": "the Materials Project"}, {"formula": "Ni", "share_of_atoms": 0.364}, {"formula": "NiSb", "space_group": "P6_3/mmc", "share_of_atoms": 0.182, "formation_energy_eV_per_atom": -0.255, "structure_is_from": "the Materials Project"}], "energy_above_that_mixture_meV_per_atom": 55}, "notes_on_the_results": {"notes": ["No lower state came from starting with parallel or opposed spins."]}, "run_times": {"relaxation_and_ground_state": ["The learned potential PET-OMat, first guess at the structure, which DFT may not use (11 atoms): 16 s on 4 vCPUs (AMD EPYC).", "r²SCAN single point, 10 runs (11 atoms): from 15 s (288 k-points, light settings) to 51 s (288 k-points, spin-polarised, light settings) on 4 vCPUs, summing to 5.3 min.", "r²SCAN single point, 2 runs (spin-polarised, light settings): 15 s (22 atoms, 144 k-points) and 27 s (11 atoms, 288 k-points) on 16 vCPUs.", "r²SCAN relaxation, 2 runs (11 atoms): 7 s (288 k-points, 6 steps) and 29 s (675 k-points, 5 steps) on 16 vCPUs.", "r²SCAN single point with band energies (11 atoms, 288 k-points, bands at 233 k-points): 11 s on 16 vCPUs (AMD EPYC).", "r²SCAN single point with density of states (11 atoms, 135 k-points, 1,080-point k-mesh for the density of states): 11 s on 16 vCPUs (AMD EPYC).", "r²SCAN+SOC single point with density of states (11 atoms, 135 k-points, 1,080-point k-mesh for the density of states): 22 s on 16 vCPUs (AMD EPYC).", "Together these used 55 vCPU-minutes."]}}